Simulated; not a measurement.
{"formula": "Ta2O5", "space_group": "C2/c", "property": "point defect", "of": {"defect": "Y on Ta's site"}, "method": {"name": "HSE06 supercell at one k-point, with the atoms relaxed from where r²SCAN left them after a search in PBEsol, and corrected for its size, with r²SCAN's changes of energy in a larger supercell of 168 atoms", "program": "VASP 6.6.1, with our DFT code for the band gap and the permittivities, and pydefect 0.10.1 for the correction", "known_error": "This sort of defect wasn't checked systematically, but donors' levels deeper than 0.1 eV were 0.3 eV from measured ones on average, and anion vacancies' 0.5 eV; it binds localised holes less deeply than our study in r²SCAN, by up to 2 eV in the widest gaps; those tests had no larger supercell and no relaxation in the hybrid. This method failed a later check on impurities of many sorts, though it would have passed without the cases in Ge. It missed 11 of 52 measured levels, and we allowed at most a fifth. With each missed one put at a band edge, it was off by 17% of the gap on average, and a guess of mid-gap by 24%. That leaves out 54 more, which it hadn't settled or hadn't been run for. Of the 33 in hosts other than Ge it missed 2, and was off by 9%, against that guess's 24%."}, "notes": ["Charges from 0 to −2 were calculated, in a supercell of 70 atoms whose images lie 9.7 Å apart. There, at one mean-value k-point, away from Γ, VASP relaxed 28 defect structures with PBEsol, and then, with r²SCAN, the best at each charge that the defect held. A relaxation stops, often at its first step in the second functional, once it is predicted to gain under 4 meV more in the first or 8 meV in the second, and that gain is counted. One that runs out of steps may have up to 50 meV left. The size correction (after Kumagai and Oba) uses a static permittivity of 20 to 47 by axis.", "This Y has no valence electron left to give once the defect's charge is −2, so at 0 the further holes are on the host's atoms. Only the nearest neighbours are listed, so longer bonds may be left out.", "The remaining notes are on the crystal's structure and ground state.", "In a wide-gap oxide of Ti, V, Nb, Ta, Mo or W, the gap in r²SCAN is typically 0 to 15% below the measured edge of absorption, by our tests."], "caution": "Some of these results are doubtful; see the notes after them.", "structure": {"cell": {"a": 12.82, "b": 4.867, "c": 5.534, "beta": 103.83}, "sites": [["Ta", "8f", 0.1403, 0.2463, 0.2653], ["O", "4e", 0, 0.1032, 0.25], ["O", "8f", 0.1103, 0.4452, 0.975], ["O", "8f", 0.2049, 0.0707, 0.6276]], "relaxed_in": "r²SCAN", "starting_structure": "a calculated one from the Open Quantum Materials Database"}, "values": {"host_band_gap_eV": 4.7, "stable_charges": [0, -1, -2], "further_charges_may_be_stable": true, "transition_levels": [{"charges": "0/-1", "above_valence_band_eV": 1.1, "below_conduction_band_eV": 3.61}, {"charges": "-1/-2", "above_valence_band_eV": 1.19, "below_conduction_band_eV": 3.51}], "capture_of_a_carrier": {"charge_before": -1, "captures": "electron", "zero_phonon_line_eV": 3.51, "relaxation_energy_eV": 1.68, "mean_phonon_energy_meV": 52, "huang_rhys_factor": 32.4, "classical_barrier_to_nonradiative_capture_eV": 0.5, "emission_peak_if_radiative_eV": 1.83, "emission_width_at_300_K_eV": 0.79}}, "ground_state": {"method": "r²SCAN", "program": "our DFT code", "energy_above_hull_meV_per_atom": 0, "magnetic_order": "none"}, "notes_on_the_results": {"notes": ["VASP then relaxed the perfect cell and three of the defect's structures in HSE06, on the same lattice. The perfect cell's atoms moved by up to 0.04 Å, which gained 0.08 eV, and the defect's structures were given the same moves beforehand. The valence-band top is the perfect cell's highest level, moved by r²SCAN's step from its k-point to the true top. The gap of 4.70 eV is HSE06's by our DFT code on r²SCAN's structure, plus the 0.01 eV by which relaxing widened it at the cell's k-point. These values leave out spin–orbit coupling, which narrows the ground state's gap by 0.04 eV.", "With r²SCAN, VASP also relaxed the states that are stable or nearly so in a larger supercell, of 168 atoms whose images lie 12.8 Å apart, and corrected them likewise. That changed their energies by +0.03 eV at 0, −0.02 eV at −1 and +0.05 eV at −2. HSE06 wasn't run in that cell, and its energies at those charges are given the same changes.", "As the Fermi level rises through the gap, the defect's charge goes from 0 to −1, then −2. (0/−1) lies 1.10 eV above the valence-band top and 3.61 eV below the conduction-band bottom. (−1/−2) lies 1.19 eV above the valence-band top and 3.51 eV below the conduction-band bottom. No positive state was found to be stable in the gap.", "Counting from the valence-band top, the study from r²SCAN's energies, in HSE06's gap of 4.69 eV on r²SCAN's structure, has (0/−1) unsettled at 0.85 eV; (−1/−2) at 1.18 eV. That study's energy at a charge of −1 isn't plain r²SCAN's, whose self-interaction tends to spread a carrier. The trapped hole's energy is taken from its orbital, as calculated in the same structure without that carrier.", "At a charge of −2, it has 6 O at 2.09 to 2.34 Å, where Ta had 6 O at 1.83 to 2.15 Å. At a charge of −1, with one unpaired electron and 78% of the atoms' spin on one O, it has 6 O at 2.11 to 2.33 Å, where Ta had 6 O at 1.83 to 2.15 Å. At a charge of 0, it has 6 O at 2.08 to 2.38 Å, where Ta had 6 O at 1.83 to 2.15 Å, and lies 0.3 Å off the site, and one O atom has moved 0.7 Å off its site, and two O have formed a bond of 1.48 Å.", "The defect's own relaxation in HSE06 gained 0.02 eV at 0, 0.02 eV at −1 and 0.01 eV at −2. With self-interaction taken out, the study in r²SCAN traps a hole 1.18 eV from the valence-band top, at a charge of −1. Methods can differ by half an eV or more on such a carrier, even on one structure.", "At a charge of −1 the defect can capture an electron from the conduction-band bottom, which frees 3.51 eV. The atoms then move, by 3.5 amu^½ Å in mass-weighted distance, and give 1.68 eV to phonons, so the emission peaks at 1.83 eV. Of that relaxation, 0.34 eV is the correction for the cell's size, mostly for the ions' polarisation beyond it. The motion and its forces are only those within the cell. By the forces that set off that motion, the phonons' mean energy is 52 meV, and so the Huang–Rhys factor is 32. That makes the band 0.69 eV wide at half its height in the cold, and 0.79 eV at 300 K. The two states' parabolas cross 0.50 eV up, which is the classical barrier to capture without light. Any error in HSE06's gap passes into these energies. Stiff modes rule the phonons' mean energy, so the Huang–Rhys factor is a lower bound. In our one test, HSE06 put the emission of C in GaN 0.6 eV too low.", "At a charge of 0 at least one starting structure didn't settle, or rearranged the whole cell, and is left out. No run was made at a positive charge, since the search stops where PBEsol shows no level of the defect's own for more holes, so such a state isn't ruled out.", "The charge −1 is stable by only 0.04 eV, which is within this method's error, so it may not be stable at all. In such a compound of Ta, HSE06's gap may be too wide as well as too narrow, and the levels' depths err with it.", "The functionals r²SCAN and HSE06 agree that this defect can turn negative (an acceptor level), and that it is stable at a charge of 0, −1 and −2. A level counts here however deep it is, and needn't dope the crystal. Further charges may be stable in each. The one level that can be compared is (−1/−2): r²SCAN and HSE06 put it 25% and 25% of the way up their gaps, and differ by under 1% of the gap. Levels that aren't settled in r²SCAN are left out of this comparison, and the functionals may differ more on those. These results aren't independent: the hybrid starts from r²SCAN's structures and spins and tries no other charge, and r²SCAN takes HSE06's band edges. The defect wasn't calculated in DD-RSH-CAM.", "Across a series of dopants on Ta's site in this crystal, r²SCAN, HSE06 and DD-RSH-CAM mostly agree on the trend of the levels that all three give as values. Among 12 dopants, 37 pairs of those levels have the same charges and lie at least 5% of the gap apart in some functional, and all three put 31 of these pairs in the same order. That leaves out any level that one of them doesn't settle, on which they may agree less. On whether a dopant can turn positive, negative, both or neither anywhere in the gap, they agree for 11 of the 12 whose stable charges all three give."]}, "run_times": {"this_property": ["Our DFT code, r²SCAN single point (14 atoms, 60 k-points): 4 s on 4 vCPUs (AMD EPYC).", "Our DFT code, HSE06 single point with band energies (14 atoms, 36 k-points, bands at 7 k-points): 61 s on 16 vCPUs (AMD EPYC).", "Our DFT code, r²SCAN single point with band energies (14 atoms, 120 k-points, bands at 4 k-points): 8 s on 4 vCPUs (AMD EPYC).", "Our DFT code, r²SCAN DFPT Γ-point phonons, permittivity and Born charges with their ground state (14 atoms, 60 k-points, further k-points of its own for the field's response): 23 s on 16 vCPUs (AMD EPYC).", "pydefect, finite-size charge corrections, 21 runs: 1 to 4 s each on 4 vCPUs, summing to 53 s.", "Its runs, timed or not, include those on the perfect crystal, and the semilocal search for the defect's structures."]}}